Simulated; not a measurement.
{"formula": "C16H15ClN4O2", "space_group": "P-1", "property": "Bader charges", "method": {"name": "r²SCAN+rVV10, with Bader's analysis of the density", "program": "our DFT code", "known_error": "In our tests on over 100 crystals, our DFT code's and VASP's mean charges of an element differed by 0.01 e in the median, and by about 0.3 e at most, in perchlorates, where our DFT code's match a calculation with all the electrons."}, "notes": ["Sites are numbered by element in the order of the structure's list, and are given only where an element's atoms differ by 0.05 e or more.", "A Bader charge is not an oxidation state: in a salt it's usually smaller, and in an alloy it also counts how the atoms share the space.", "Our own script averages the atoms' charges, and gives any maximum of the density on a bond between two like atoms of a non-metal or metalloid to those atoms.", "The remaining notes are on the crystal's structure and ground state.", "In a crystal of molecules, the gap in r²SCAN+rVV10 was typically 35 to 45% narrower than by G₀W₀ in our tests."], "values": {"mean_charges_e": {"C": 0.42, "H": 0.07, "O": -1.23, "N": -1.27, "Cl": -0.26}, "charges_of_unlike_sites_e": {"C1": -0.01, "C2": -0.01, "C3": 0.34, "C4": 0.01, "C5": 0.01, "C6": 0.99, "C7": 0.03, "C8": -0.02, "C9": 0.43, "C10": 0.0, "C11": 0.0, "C12": 1.03, "C13": 1.44, "C14": 0.3, "C15": 1.91, "C16": 0.3, "H1": 0.09, "H2": 0.05, "H3": 0.06, "H4": 0.07, "H5": 0.07, "H6": 0.11, "H7": 0.05, "H8": 0.07, "H9": 0.1, "H10": 0.08, "H11": 0.08, "H12": 0.09, "H13": 0.06, "H14": 0.05, "H15": 0.07, "N1": -1.31, "N2": -1.22, "N3": -1.32, "N4": -1.24}, "mean_basin_volumes_Å3": {"C": 8.9, "H": 6.2, "O": 18.0, "N": 11.9, "Cl": 31.4}}, "structure": {"cell": {"a": 7.937, "b": 8.171, "c": 12.249, "alpha": 79.89, "beta": 79.23, "gamma": 67.27}, "sites": [["C", "2i", 0.0168, 0.2268, 0.2444], ["C", "2i", 0.0142, 0.3936, 0.2088], ["C", "2i", 0.0161, 0.7674, 0.1119], ["C", "2i", 0.0712, 1.0083, 0.6378], ["C", "2i", 0.0944, 0.8269, 0.6591], ["C", "2i", 0.1279, 0.4312, 0.1099], ["C", "2i", 0.1813, 0.0649, 0.5504], ["C", "2i", 0.2257, 0.7079, 0.5877], ["C", "2i", 0.2604, 0.5778, 0.978], ["C", "2i", 0.3125, 0.9474, 0.4801], ["C", "2i", 0.3319, 0.7681, 0.4994], ["C", "2i", 0.3264, 0.3983, 0.9642], ["C", "2i", 0.3221, 0.7032, 0.9039], ["C", "2i", 0.4709, 0.2566, 0.2616], ["C", "2i", 0.4679, 0.5589, 0.1971], ["C", "2i", 0.4743, 0.8598, 0.1341], ["H", "2i", 0.0336, 0.8957, 0.311], ["H", "2i", -0.0551, 0.7455, 0.1946], ["H", "2i", 0.0735, 0.4956, 0.7447], ["H", "2i", 0.1012, 0.8426, 0.1161], ["H", "2i", 0.1081, 0.1214, 0.1944], ["H", "2i", 0.0835, 0.1567, 0.9457], ["H", "2i", 0.2449, 0.5675, 0.6011], ["H", "2i", 0.3972, 0.9947, 0.4123], ["H", "2i", 0.3691, 0.3335, 0.3238], ["H", "2i", 0.3793, 0.9357, 0.0735], ["H", "2i", 0.4302, 0.6755, 0.4438], ["H", "2i", 0.4107, 0.0942, 0.8808], ["H", "2i", 0.4094, 0.1941, 0.2172], ["H", "2i", 0.4154, 0.8468, 0.6995], ["H", "2i", 0.4038, 0.8782, 0.2187], ["O", "2i", 0.271, 0.8645, 0.9088], ["O", "2i", 0.3434, 0.6178, 0.272], ["N", "2i", 0.1325, 0.5969, 0.072], ["N", "2i", 0.2469, 0.3069, 0.0444], ["N", "2i", 0.4569, 0.3307, 0.8771], ["N", "2i", 0.4581, 0.6224, 0.8179], ["Cl", "2i", 0.1538, 0.2896, 0.5296]], "relaxed_in": "r²SCAN+rVV10", "starting_structure": "a measured one from the Crystallography Open Database"}, "ground_state": {"method": "r²SCAN+rVV10", "program": "our DFT code", "energy_above_hull_meV_per_atom": 222, "magnetic_order": "none"}, "notes_on_the_results": {"notes": ["The remaining notes are on the crystal's structure and ground state.", "Its volume ends 7% smaller than in the measured structure from which it began. The calculation leaves out thermal and zero-point expansion."]}, "run_times": {"this_property": ["Our DFT code, r²SCAN+rVV10 single point with Bader charges (76 atoms, 60 k-points): 61 s on 16 vCPUs (Intel Xeon)."]}}